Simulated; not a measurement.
{"conductor": "TaC (rock salt)", "boundary": "Σ3 (11-1)/(-1-15)[1-10] asymmetric tilt boundary", "disorientation_deg": 60.0, "series": ["The resistance of grain boundaries in TaC (rock salt): the misorientation of the (111) twin, on other planes through [1-10]", "The resistance of the Σ3 (11-1)/(-1-15)[1-10] asymmetric tilt boundary in cubic conductors"], "method": "Landauer transmission at zero bias between two semi-infinite perfect crystals, from plane-wave PAW DFT in our DFT code, in r²SCAN, PBEsol, LAK (the meta-GGA of Lebeda, Aschebrock and Kümmel) and PBEsol+SOC (with spin–orbit coupling), all on one structure. The junction's potential comes from a slab of 120 atoms, with about 15 Å or more of each crystal, k-points that span 57 Å or more, Fermi–Dirac occupations at 300 K and no search for lower electronic states. Each crystal's potential comes from a bulk run of its own. The plane waves fade out smoothly around 390 eV in r²SCAN, 390 eV in PBEsol, 570 eV in LAK and 390 eV in PBEsol+SOC. The conductance per area, G, is averaged over the electrons' energies at 300 K, with the atoms at rest, and is summed over 615 inequivalent k-points in r²SCAN, which the program refined. With G₁ and G₂ the perfect crystals' ballistic conductances, the specific resistance is 1/G − (1/G₁ + 1/G₂)/2, a formula that takes the arriving electrons' directions to be randomised. 1 fΩ m² is 10⁻¹⁵ Ω m². In r²SCAN, PBEsol, LAK and PBEsol+SOC we left out the program's second self-consistent run, at 300 K and on refined k-points.", "structure_found_by": "The clean boundary is flat, ordered and at 0 K. 1,135 trials on interatomic potentials, ranked by the learned potential PET-MAD, proposed its forms, at the crystal's own composition. r²SCAN relaxed the best in a periodic bicrystal, whose boundaries are about 15 Å apart, and this is the lowest that ended soundly, or the simplest that ties with it. It was then set between two perfect crystals at r²SCAN's lattice, which were held at the offset of that bicrystal's grains, and r²SCAN relaxed the 21 Å between them again, in a slab with about 7 Å or more of each.", "tests": "On 15 ordered grain boundaries in 11 conductors, 25 Å of each crystal in the slab changed the resistance by at most 0.5%. Relaxing a region about 10 Å thicker around each of those boundaries changed its resistance by at most 2%. As a second code, SIESTA with TBtrans repeated 200 of our smaller ordered boundaries in PBEsol, on the same structures and by the same formula. Of those, 95 had a guest, and 183 were drawn at random. It gave no result on 2 more. Our DFT code's whole resistance differed from SIESTA's by a median 1.3%, and by at most 20%.", "lab_check": "We found no usable measurement of the resistance of a boundary or fault in such a compound. On elemental metals' clean boundaries this method missed its lab check, as in earlier studies, since real polycrystals resisted up to several times as much.", "doubts": ["Some of these results are doubtful; see the notes after them."], "results": {"r²SCAN": {"specific_resistance_fOhm_m2": 2.79, "conductance_per_fOhm_m2": 0.2687, "perfect_crystal's_ballistic_conductance_per_fOhm_m2": {"lower grain": 1.14, "upper grain": 1.02}, "percent_of_channels_reflected": {"lower grain": 76.5, "upper grain": 73.6}, "percent_that_must_reflect_for_want_of_a_channel_at_the_same_wavevector_of_this_cell": {"lower grain": 19.0, "upper grain": 9.0}, "program's_estimate_of_the_k_sum's_error_in_the_conductance_percent": 0.8}, "PBEsol": {"specific_resistance_fOhm_m2": 2.69, "conductance_per_fOhm_m2": 0.2762, "perfect_crystal's_ballistic_conductance_per_fOhm_m2": {"lower grain": 1.14, "upper grain": 1.02}, "percent_of_channels_reflected": {"lower grain": 75.7, "upper grain": 72.8}, "percent_that_must_reflect_for_want_of_a_channel_at_the_same_wavevector_of_this_cell": {"lower grain": 19.0, "upper grain": 9.0}, "program's_estimate_of_the_k_sum's_error_in_the_conductance_percent": 0.8}, "LAK": {"specific_resistance_fOhm_m2": 2.83, "conductance_per_fOhm_m2": 0.2661, "perfect_crystal's_ballistic_conductance_per_fOhm_m2": {"lower grain": 1.15, "upper grain": 1.02}, "percent_of_channels_reflected": {"lower grain": 76.8, "upper grain": 73.9}, "percent_that_must_reflect_for_want_of_a_channel_at_the_same_wavevector_of_this_cell": {"lower grain": 20.0, "upper grain": 10.0}, "program's_estimate_of_the_k_sum's_error_in_the_conductance_percent": 0.8}, "PBEsol+SOC": {"specific_resistance_fOhm_m2": 2.66, "conductance_per_fOhm_m2": 0.2784, "perfect_crystal's_ballistic_conductance_per_fOhm_m2": {"lower grain": 1.13, "upper grain": 1.01}, "percent_of_channels_reflected": {"lower grain": 75.4, "upper grain": 72.5}, "percent_that_must_reflect_for_want_of_a_channel_at_the_same_wavevector_of_this_cell": {"lower grain": 19.0, "upper grain": 9.0}, "program's_estimate_of_the_k_sum's_error_in_the_conductance_percent": 0.8}}, "range_across_methods_as_percent_of_their_mean": 6.4, "resistivity_that_one_such_boundary_across_a_line_every_10_nm_would_add_uOhm_cm": {"r²SCAN": 27.9, "PBEsol": 26.9, "LAK": 28.3, "PBEsol+SOC": 26.6}, "copper_calculated_likewise": {"boundary": "Σ5 (210)[001] symmetric tilt boundary", "specific_resistance_fOhm_m2": {"r²SCAN": 0.142, "PBEsol": 0.14, "LAK": 0.146}, "this_boundary's_over_that": {"r²SCAN": 20, "PBEsol": 19, "LAK": 19}}, "the_boundary": {"about": "In r²SCAN, for the clean boundary in the periodic bicrystal. A bond joins unlike atoms within 2.79 Å. An atom is disturbed if its neighbours lie, as a root mean square, over a tenth of the shortest bond from their places in either grain.", "lattice_constants_A": [4.462, 4.462, 4.462], "energy_J_m2": 2.075, "excess_volume_A3_per_A2": 0.35, "repeat's_area_A2": 25.9, "the_boundary's_plane_is": "no mirror or glide plane", "disturbed_atoms_per_nm2": 61.9, "net_bonds_missing_per_nm2": 11.6, "shortest_distances_A": {"bicrystal": {"C–C": 1.52, "C–Ta": 2.01, "Ta–Ta": 2.9}, "bulk": {"C–C": 3.16, "C–Ta": 2.23, "Ta–Ta": 3.16}}}, "its_electrons": {"method": "r²SCAN", "percent_reflected_at_0.15_eV_below_the_Fermi_level_at_it_and_0.15_eV_above": [74, 75, 75], "least_and_most_Bader_charge_e": {"between_the_crystals": {"C": [-2.07, -1.2], "Ta": [1.59, 2.07]}, "in_the_lower_crystal": {"C": -2.01, "Ta": 2.01}}}, "structure": {"repeat_in_the_plane_A": [[3.155, 0.0, 0.0], [1.5775, 8.197, 0.0]], "lower_crystal": {"fills_the_heights_below_A": 3.792, "vectors_A": [[-1.5775, -2.7323, 0.0], [1.5775, -2.7323, 0.0], [0.0, -1.8216, 2.5761]], "atoms_A": [["Ta", 3.944, 10.474, 5.724], ["C", 3.944, 6.831, 7.012]]}, "atoms_between_A": [["C", 2.366, 0.453, 4.418], ["C", 2.366, 5.918, 4.421], ["C", 0.789, 3.189, 4.42], ["Ta", 2.366, 2.275, 5.709], ["Ta", 2.366, 7.743, 5.713], ["Ta", 3.944, 5.01, 5.718], ["C", 3.944, 6.828, 7.003], ["C", 2.366, 4.097, 7.005], ["C", 0.789, 1.365, 7.007], ["Ta", 0.789, 3.184, 8.273], ["Ta", 2.366, 0.441, 8.268], ["Ta", 2.366, 5.927, 8.275], ["C", 3.944, 5.018, 9.585], ["C", 2.366, 2.269, 9.588], ["C", 2.366, 7.735, 9.596], ["Ta", 0.789, 1.351, 10.874], ["Ta", 2.366, 4.116, 10.893], ["Ta", 3.944, 6.836, 10.924], ["C", 0.789, 3.204, 12.078], ["C", 2.366, 0.441, 12.169], ["C", 2.366, 5.922, 12.175], ["Ta", 2.366, 2.312, 13.349], ["Ta", 3.944, 5.008, 13.481], ["Ta", 2.366, 7.701, 13.506], ["C", 0.789, 3.254, 14.663], ["C", 2.366, 0.403, 14.891], ["C", 2.366, 5.779, 15.031], ["Ta", 0.789, 1.538, 15.711], ["Ta", 3.944, 4.663, 16.359], ["C", 2.366, 6.186, 16.506], ["Ta", 3.944, 7.65, 17.31], ["C", 0.789, 0.95, 17.752], ["Ta", 2.366, 2.475, 18.171], ["C", 0.789, 3.993, 18.503], ["Ta", 2.366, 5.47, 18.899], ["C", 3.944, 7.018, 19.362], ["Ta", 0.789, 0.342, 19.803], ["C", 2.366, 1.866, 20.259], ["Ta", 0.789, 3.399, 20.659], ["C", 2.366, 4.919, 21.06], ["Ta", 3.944, 6.43, 21.5], ["C", 2.366, 7.945, 21.962], ["Ta", 2.366, 1.262, 22.428], ["C", 0.789, 2.796, 22.793], ["Ta", 2.366, 4.298, 23.26], ["C", 3.944, 5.825, 23.664], ["Ta", 2.366, 7.337, 24.102], ["C", 2.366, 0.655, 24.555], ["Ta", 0.789, 2.191, 24.933]], "upper_crystal": {"fills_the_heights_above_A": 25.179, "vectors_A": [[3.155, 0.0, 0.0], [1.5775, 8.197, 0.0], [0.0, 3.0359, 0.8587]], "atoms_A": [["Ta", 0.789, 3.399, 20.671], ["C", 0.789, -0.245, 21.959]]}}, "notes_on_the_results": {"doubts": ["In the transmission's longer slab r²SCAN leaves a force of 0.37 eV/Å on a relaxed atom."]}, "run_times": ["r²SCAN relaxation between two leads, in our DFT code (80 atoms): 313 s on 32 vCPUs (AMD EPYC 9755).", "r²SCAN transmission in our DFT code (120 atoms): 91 s on one H100.", "PBEsol transmission in our DFT code (120 atoms): 75 s on one H100.", "LAK transmission in our DFT code (120 atoms): 113 s on one H100.", "PBEsol+SOC transmission in our DFT code (120 atoms): 340 s on one H100."]}